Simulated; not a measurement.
{"material": "HfRh₃ on Si(110)", "family": "metallic compounds on silicon and germanium", "design": {"semiconductor": "Si", "face": "(110)", "contact": "HfRh3"}, "name": "HfRh₃ on Si(110)", "semiconductor": "Si", "semiconductor_face": "(110)", "contact": "HfRh3", "contact_structure": "relaxed from COD 1537856", "contact_space_group": "Pm-3m", "spin": "none, so any magnetic order is left out", "terminating_element": null, "segregated_element": null, "method": "Periodic cells of alternating semiconductor and contact, each with two interfaces and its own orientation of the contact, which takes the strain. The learned potential PET-MAD chose each cell's endings and arrangement. Our DFT code then relaxed all but the semiconductor's middle in r²SCAN (PAW, 480 eV). A barrier joins r²SCAN's Fermi level to the bulk's HSE06 band edges through the electrostatic potential in that middle, with spin–orbit coupling in the valence edge. It and the interface energy are means of the cell's two interfaces. The interface energy is against the bulk semiconductor and the strained contact, whose strain energy is the learned potential's, at the chemical potentials given, which are in the middle of any range that is left free, and against the pure element for any added atoms. That with no reservoir has each cell at the potentials that favour it least, of those that the two crystals allow. A relaxation has settled once its forces are under 0.12 eV/Å and the next step promises under 0.03 eV, or once they are under 0.35 eV/Å and two steps have gained under 0.03 eV.", "check_against_measurements": {"summary": "This method failed its comparison with measurements on such contacts. Against published barriers of 12 compound contacts on Si and Ge, half of them sputtered nitrides and most with one reading, it was 0.30 eV off (root mean square). The difference between two contacts was 0.36 eV off, which is worse than the 0.26 eV of predicting none, and had the right sign in only 7 of 18 pairs that differ by 0.2 eV or more. Three of the nitrides, including the worst miss, had an amorphous layer at the interface, which the calculation lacks, but it fails without them too. SiGe and interface energies are unchecked. So these values are this method's, and aren't known to be a real contact's.", "properties": {}}, "notes": ["every interface is clean and at 0 K; the search lets the outer 3 to 4 Å of each crystal mix, which for a reactive metal can take up most or all of the contact, as that may be only 11 Å thick", "the search is short and can miss the lowest arrangement, and the barriers have no image lowering or band bending", "the k-mesh is shifted to leave out the zone's centre, so states at a band's very edge aren't sampled; a negative barrier means that the Fermi level lies in the band, and its size is rough", "VASP supplied the band edges' small steps from the k-mesh to the true extrema, and the spin–orbit shift"], "caution": "Some of these results are doubtful; see the notes after them.", "electron_barrier_eV": 0.55, "hole_barrier_eV": 0.57, "hse06_band_gap_eV": 1.12, "interface_energy_J_per_m2": -0.9, "interface_energy_with_no_reservoir_J_per_m2": -0.27, "values_are": "means over the cells", "cells_without_a_result": 0, "barrier_standard_error_eV": 0.08, "barrier_standard_error_is": "from the 0.14 eV by which such a contact's cells usually scatter", "chemical_potentials_against_the_elements_eV": {"Si": 0.0, "Hf": -1.56, "Rh": -0.52}, "cells": [{"contact_face": "(110)", "contact_strains_percent": [-1.8, -1.8], "area_angstrom2": 62.8, "formula": "Hf12Rh44Si77", "electron_barrier_eV": 0.6, "hole_barrier_eV": 0.52, "interface_energy_J_per_m2": -0.86, "depth_of_the_deepest_atom_whose_bonding_differs_from_the_bulks_angstrom": 4.1, "k_mesh": [4, 4, 1], "largest_force_eV_per_angstrom": 0.118, "relaxation_settled": true, "thickest_mixed_layer_angstrom": 4.4, "contact_atoms": 56, "contact_atoms_over_3.6_angstrom_from_the_semiconductors": 22, "structure_from_the_learned_potential": {"lattice_angstrom": [[3.846, 5.44, 0.0], [-7.693, 5.44, 0.0], [1.907, -4.838, 36.143]], "species": ["Rh", "Rh", "Rh", "Rh", "Rh", "Rh", "Hf", "Hf", "Hf", "Rh", "Rh", "Rh", "Si", "Si", "Si", "Rh", "Rh", "Rh", "Si", "Si", "Rh", "Si", "Rh", "Rh", "Rh", "Si", "Si", "Si", "Si", "Si", "Si", "Si", "Si", "Si", "Si", "Si", "Si", "Si", "Si", "Si", "Si", "Si", "Si", "Si", "Si", "Si", "Si", "Si", "Si", "Si", "Si", "Si", "Si", "Si", "Si", "Si", "Si", "Si", "Si", "Si", "Si", "Si", "Si", "Si", "Si", "Si", "Si", "Si", "Si", "Si", "Si", "Si", "Si", "Si", "Si", "Si", "Si", "Si", "Si", "Si", "Si", "Si", "Si", "Si", "Rh", "Si", "Si", "Si", "Si", "Si", "Si", "Rh", "Rh", "Rh", "Si", "Rh", "Si", "Si", "Si", "Si", "Rh", "Rh", "Rh", "Rh", "Si", "Rh", "Hf", "Hf", "Hf", "Rh", "Rh", "Rh", "Rh", "Rh", "Rh", "Hf", "Hf", "Hf", "Rh", "Rh", "Rh", "Rh", "Rh", "Rh", "Rh", "Rh", "Rh", "Hf", "Hf", "Hf", "Rh", "Rh", "Rh"], "cartesian_positions_angstrom": [[-6.844, 5.356, -15.153], [-1.676, 7.219, -15.13], [2.12, 4.462, -15.103], [-4.313, 6.311, -15.128], [-2.982, 2.674, -15.104], [-0.468, 3.624, -15.05], [-1.075, 1.263, -13.922], [-3.606, 8.495, -13.864], [-2.407, 5.086, -13.772], [-4.88, 4.007, -13.749], [1.418, 2.285, -13.591], [0.216, 5.838, -13.484], [-6.411, 5.538, -12.755], [1.966, 4.343, -12.502], [-0.379, 3.61, -12.467], [-4.298, 6.407, -12.142], [-2.603, 2.53, -12.066], [-1.689, 7.659, -11.758], [-4.164, 4.112, -11.513], [0.112, 6.183, -11.128], [0.024, 1.546, -11.145], [-3.942, 8.547, -11.078], [-1.979, 4.946, -10.829], [-6.146, 4.809, -10.431], [0.774, 4.227, -10.184], [-1.471, 2.802, -9.919], [-5.646, 7.18, -9.863], [2.95, 5.242, -9.811], [-2.288, 7.012, -9.622], [-3.955, 5.345, -9.395], [0.087, 4.107, -7.816], [-3.884, 9.639, -7.759], [-5.729, 8.156, -7.691], [-1.974, 8.196, -7.633], [-1.884, 2.802, -7.629], [-3.86, 4.024, -7.514], [-1.93, 6.78, -5.756], [-5.767, 6.801, -5.759], [-1.912, 1.351, -5.784], [-3.862, 5.461, -5.698], [0.007, 0.013, -5.774], [0.015, 5.438, -5.845], [-3.846, 4.08, -3.846], [-3.846, 9.519, -3.846], [0.0, 4.08, -3.846], [-1.923, 8.159, -3.846], [1.923, 2.72, -3.846], [-1.923, 2.72, -3.846], [-1.923, 6.8, -1.923], [-5.77, 6.8, -1.923], [-1.923, 1.36, -1.923], [-3.846, 5.44, -1.923], [0.0, 0.0, -1.923], [0.0, 5.44, -1.923], [-3.846, 4.08, 0.0], [-3.846, 9.519, 0.0], [0.0, 4.08, 0.0], [-1.923, 8.159, 0.0], [1.923, 2.72, 0.0], [-1.923, 2.72, 0.0], [-1.923, 6.8, 1.923], [-5.77, 6.8, 1.923], [-1.923, 1.36, 1.923], [-3.846, 5.44, 1.923], [0.0, 0.0, 1.923], [0.0, 5.44, 1.923], [-3.846, 4.08, 3.846], [-3.846, 9.519, 3.846], [0.0, 4.08, 3.846], [-1.923, 8.159, 3.846], [1.923, 2.72, 3.846], [-1.923, 2.72, 3.846], [-1.965, 6.841, 5.772], [-5.772, 6.751, 5.749], [-1.898, 1.34, 5.761], [-3.847, 5.429, 5.795], [0.009, -0.05, 5.84], [-0.026, 5.527, 5.679], [0.095, 4.11, 7.501], [-1.946, 2.775, 7.612], [-5.759, 8.112, 7.648], [-1.899, 8.146, 7.75], [-3.862, 4.131, 7.793], [-3.856, 9.498, 7.864], [-0.198, 2.623, 9.346], [-1.739, 6.587, 9.53], [0.121, 5.178, 9.597], [-0.265, 0.297, 9.694], [-2.462, 1.855, 9.776], [-5.339, 7.193, 9.837], [-3.816, 5.316, 9.905], [-3.705, 8.949, 10.457], [-0.718, 8.384, 10.816], [1.857, 5.366, 11.308], [-0.182, 3.703, 11.577], [0.701, 1.396, 11.624], [-2.7, 7.259, 11.752], [-5.746, 4.77, 11.762], [-2.79, 2.024, 12.17], [-5.279, 8.466, 12.145], [-0.786, 5.909, 12.36], [-3.502, 5.072, 12.36], [-3.786, 9.972, 13.199], [-1.602, 3.498, 13.562], [-0.739, 1.241, 13.718], [-3.119, 7.351, 13.974], [-0.646, 8.363, 14.058], [-5.589, 6.328, 14.121], [0.968, 4.694, 14.118], [-1.094, 5.966, 15.27], [-3.621, 5.042, 15.34], [-4.925, 8.68, 15.401], [1.434, 6.952, 15.379], [0.234, 2.41, 15.469], [-2.416, 9.59, 15.506], [3.374, 5.561, 16.809], [-1.732, 3.757, 16.78], [-3.004, 7.301, 16.839], [-5.58, 6.427, 16.818], [0.842, 4.682, 16.785], [-0.465, 8.256, 16.802], [-4.929, 8.712, 18.192], [1.466, 6.929, 18.205], [-3.656, 5.063, 18.212], [-2.382, 9.626, 18.245], [0.193, 2.368, 18.217], [-1.084, 5.99, 18.187], [0.853, 4.633, 19.553], [-0.472, 8.268, 19.623], [-5.572, 6.455, 19.623], [3.398, 5.547, 19.617], [-1.732, 3.722, 19.589], [-3.007, 7.352, 19.594]]}, "structure_relaxed_in_r2scan": {"lattice_angstrom": [[3.846, 5.44, 0.0], [-7.693, 5.44, 0.0], [1.918, -4.834, 36.16]], "species": ["Rh", "Rh", "Rh", "Rh", "Rh", "Rh", "Hf", "Hf", "Hf", "Rh", "Rh", "Rh", "Si", "Si", "Si", "Rh", "Rh", "Rh", "Si", "Si", "Rh", "Si", "Rh", "Rh", "Rh", "Si", "Si", "Si", "Si", "Si", "Si", "Si", "Si", "Si", "Si", "Si", "Si", "Si", "Si", "Si", "Si", "Si", "Si", "Si", "Si", "Si", "Si", "Si", "Si", "Si", "Si", "Si", "Si", "Si", "Si", "Si", "Si", "Si", "Si", "Si", "Si", "Si", "Si", "Si", "Si", "Si", "Si", "Si", "Si", "Si", "Si", "Si", "Si", "Si", "Si", "Si", "Si", "Si", "Si", "Si", "Si", "Si", "Si", "Si", "Rh", "Si", "Si", "Si", "Si", "Si", "Si", "Rh", "Rh", "Rh", "Si", "Rh", "Si", "Si", "Si", "Si", "Rh", "Rh", "Rh", "Rh", "Si", "Rh", "Hf", "Hf", "Hf", "Rh", "Rh", "Rh", "Rh", "Rh", "Rh", "Hf", "Hf", "Hf", "Rh", "Rh", "Rh", "Rh", "Rh", "Rh", "Rh", "Rh", "Rh", "Hf", "Hf", "Hf", "Rh", "Rh", "Rh"], "cartesian_positions_angstrom": [[-6.86, 5.362, -15.158], [-1.668, 7.22, -15.094], [2.108, 4.462, -15.103], [-4.326, 6.307, -15.128], [-3.008, 2.654, -15.069], [-0.465, 3.62, -15.051], [-1.09, 1.264, -13.925], [-3.609, 8.495, -13.879], [-2.403, 5.055, -13.8], [-4.895, 4.008, -13.758], [1.414, 2.287, -13.611], [0.218, 5.816, -13.407], [-6.405, 5.546, -12.794], [1.974, 4.323, -12.518], [-0.376, 3.6, -12.472], [-4.278, 6.407, -12.226], [-2.573, 2.511, -12.04], [-1.658, 7.616, -11.772], [-4.128, 4.113, -11.55], [0.133, 6.201, -11.049], [0.062, 1.549, -11.16], [-3.953, 8.518, -11.069], [-1.961, 4.931, -10.831], [-6.134, 4.785, -10.518], [0.766, 4.223, -10.176], [-1.439, 2.789, -9.915], [-5.614, 7.176, -9.849], [3.002, 5.214, -9.803], [-2.286, 7.006, -9.622], [-3.962, 5.373, -9.427], [0.084, 4.12, -7.805], [-3.917, 9.612, -7.718], [-5.745, 8.139, -7.659], [-1.994, 8.191, -7.627], [-1.891, 2.816, -7.628], [-3.882, 4.029, -7.534], [-1.933, 6.782, -5.754], [-5.781, 6.785, -5.745], [-1.916, 1.365, -5.771], [-3.867, 5.456, -5.708], [-0.013, 0.008, -5.756], [0.02, 5.449, -5.832], [-3.846, 4.08, -3.846], [-3.846, 9.519, -3.846], [0.0, 4.08, -3.846], [-1.923, 8.159, -3.846], [1.923, 2.72, -3.846], [-1.923, 2.72, -3.846], [-1.923, 6.8, -1.923], [-5.77, 6.8, -1.923], [-1.923, 1.36, -1.923], [-3.846, 5.44, -1.923], [0.0, 0.0, -1.923], [0.0, 5.44, -1.923], [-3.846, 4.08, 0.0], [-3.846, 9.519, 0.0], [0.0, 4.08, 0.0], [-1.923, 8.159, 0.0], [1.923, 2.72, 0.0], [-1.923, 2.72, 0.0], [-1.923, 6.8, 1.923], [-5.77, 6.8, 1.923], [-1.923, 1.36, 1.923], [-3.846, 5.44, 1.923], [0.0, 0.0, 1.923], [0.0, 5.44, 1.923], [-3.846, 4.08, 3.846], [-3.846, 9.519, 3.846], [0.0, 4.08, 3.846], [-1.923, 8.159, 3.846], [1.923, 2.72, 3.846], [-1.923, 2.72, 3.846], [-1.962, 6.822, 5.748], [-5.781, 6.742, 5.736], [-1.896, 1.347, 5.761], [-3.853, 5.424, 5.784], [0.003, -0.063, 5.859], [-0.017, 5.521, 5.678], [0.109, 4.085, 7.476], [-1.941, 2.799, 7.586], [-5.764, 8.086, 7.638], [-1.887, 8.121, 7.698], [-3.865, 4.135, 7.77], [-3.846, 9.443, 7.88], [-0.227, 2.61, 9.342], [-1.706, 6.595, 9.514], [0.14, 5.162, 9.571], [-0.262, 0.324, 9.739], [-2.517, 1.872, 9.745], [-5.334, 7.232, 9.859], [-3.842, 5.33, 9.883], [-3.75, 9.02, 10.475], [-0.747, 8.412, 10.808], [1.826, 5.436, 11.327], [-0.229, 3.789, 11.582], [0.634, 1.46, 11.686], [-2.739, 7.24, 11.676], [-5.77, 4.814, 11.749], [-2.798, 2.107, 12.145], [-5.258, 8.445, 12.162], [-0.793, 6.015, 12.447], [-3.525, 5.063, 12.345], [-3.783, 10.002, 13.206], [-1.585, 3.518, 13.579], [-0.754, 1.24, 13.779], [-3.102, 7.367, 13.916], [-0.61, 8.354, 14.104], [-5.578, 6.322, 14.129], [0.995, 4.676, 14.136], [-1.083, 5.952, 15.242], [-3.581, 5.064, 15.309], [-4.903, 8.676, 15.385], [1.45, 6.952, 15.413], [0.242, 2.406, 15.492], [-2.415, 9.581, 15.496], [3.389, 5.549, 16.841], [-1.724, 3.767, 16.824], [-2.984, 7.3, 16.86], [-5.563, 6.43, 16.83], [0.84, 4.686, 16.804], [-0.459, 8.275, 16.82], [-4.926, 8.71, 18.196], [1.471, 6.929, 18.214], [-3.65, 5.084, 18.229], [-2.376, 9.624, 18.241], [0.195, 2.366, 18.238], [-1.08, 6.001, 18.206], [0.859, 4.634, 19.556], [-0.465, 8.274, 19.615], [-5.574, 6.454, 19.619], [3.398, 5.538, 19.629], [-1.726, 3.726, 19.596], [-3.008, 7.363, 19.61]]}}, {"contact_face": "(110)", "contact_strains_percent": [-1.8, -1.8], "area_angstrom2": 41.8, "formula": "Hf8Rh31Si52", "electron_barrier_eV": 0.56, "hole_barrier_eV": 0.56, "interface_energy_J_per_m2": -0.94, "rough_electron_barriers_at_the_semiconductors_upper_and_lower_faces_from_the_field_in_its_middle_eV": [0.46, 0.65], "depth_of_the_deepest_atom_whose_bonding_differs_from_the_bulks_angstrom": 5.7, "k_mesh": [4, 4, 1], "largest_force_eV_per_angstrom": 0.075, "relaxation_settled": true, "thickest_mixed_layer_angstrom": 5.0, "contact_atoms": 39, "contact_atoms_over_3.6_angstrom_from_the_semiconductors": 14, "structure_from_the_learned_potential": {"lattice_angstrom": [[3.846, 5.44, 0.0], [-3.846, 5.44, 0.0], [-0.521, 0.225, 36.667]], "species": ["Hf", "Hf", "Rh", "Rh", "Si", "Rh", "Rh", "Rh", "Si", "Si", "Si", "Si", "Rh", "Rh", "Rh", "Si", "Si", "Si", "Rh", "Si", "Si", "Si", "Si", "Si", "Si", "Si", "Si", "Si", "Si", "Si", "Si", "Si", "Si", "Si", "Si", "Si", "Si", "Si", "Si", "Si", "Si", "Si", "Si", "Si", "Si", "Si", "Si", "Si", "Si", "Si", "Si", "Si", "Si", "Si", "Si", "Si", "Si", "Si", "Si", "Rh", "Si", "Rh", "Rh", "Rh", "Si", "Si", "Si", "Rh", "Rh", "Hf", "Hf", "Rh", "Rh", "Rh", "Rh", "Hf", "Hf", "Rh", "Rh", "Rh", "Rh", "Rh", "Rh", "Hf", "Hf", "Rh", "Rh", "Rh", "Rh", "Rh", "Rh"], "cartesian_positions_angstrom": [[-0.172, 9.748, -15.378], [0.056, 4.322, -15.255], [-0.01, 1.621, -15.238], [-0.063, 7.019, -15.178], [1.817, 8.124, -14.261], [2.019, 5.691, -13.575], [-2.188, 5.275, -13.595], [1.996, 2.719, -13.529], [-0.179, 6.357, -12.937], [0.017, 1.698, -12.947], [2.191, 4.134, -11.773], [-2.243, 3.909, -11.694], [-0.074, 0.299, -11.088], [-0.038, 7.603, -10.993], [0.022, 3.212, -11.107], [2.107, 7.304, -10.04], [-0.01, 5.366, -10.034], [-2.128, 7.121, -10.129], [2.063, 4.08, -9.316], [3.902, 5.953, -8.767], [-0.032, 4.339, -7.84], [-1.82, 2.754, -7.811], [1.392, 2.369, -7.79], [-0.019, 9.416, -7.609], [-1.94, 6.761, -5.755], [1.966, 6.851, -5.823], [-3.875, 5.392, -5.737], [0.04, 5.488, -5.791], [0.0, 9.519, -3.846], [0.0, 4.08, -3.846], [1.923, 2.72, -3.846], [-1.923, 2.72, -3.846], [-1.923, 6.8, -1.923], [1.923, 6.8, -1.923], [-3.846, 5.44, -1.923], [0.0, 5.44, -1.923], [0.0, 9.519, 0.0], [0.0, 4.08, 0.0], [-1.923, 8.159, 0.0], [-1.923, 2.72, 0.0], [-1.923, 6.8, 1.923], [1.923, 6.8, 1.923], [-3.846, 5.44, 1.923], [0.0, 5.44, 1.923], [0.0, 9.519, 3.846], [0.0, 4.08, 3.846], [-1.923, 8.159, 3.846], [-1.923, 2.72, 3.846], [-1.966, 6.774, 5.731], [1.964, 6.771, 5.747], [-3.844, 5.342, 5.85], [-0.001, 5.498, 5.761], [1.742, 2.678, 7.694], [0.036, 9.236, 7.838], [-1.707, 2.596, 7.737], [0.145, 0.897, 8.221], [-0.147, 4.38, 7.803], [1.472, 4.192, 9.642], [-0.133, 7.652, 9.94], [3.642, 4.905, 9.962], [-1.029, 1.928, 10.038], [1.362, 1.824, 10.164], [-0.494, 5.324, 10.089], [1.387, 8.378, 11.498], [-2.442, 5.361, 11.82], [1.323, 5.792, 11.74], [1.319, 3.347, 12.004], [3.208, 4.544, 12.758], [-0.512, 4.524, 12.853], [-0.569, 1.772, 13.152], [-0.58, 7.236, 13.118], [1.347, 8.601, 14.345], [-2.492, 5.853, 14.358], [1.351, 5.87, 14.392], [1.359, 3.13, 14.425], [3.288, 4.516, 15.793], [-0.584, 4.515, 15.807], [-0.577, 1.794, 15.799], [-0.562, 7.231, 15.795], [-2.489, 5.871, 17.207], [1.35, 5.868, 17.207], [1.353, 8.595, 17.187], [1.355, 3.163, 17.212], [-0.58, 7.232, 18.589], [-0.566, 1.795, 18.577], [3.28, 4.511, 18.598], [-0.57, 4.51, 18.646], [1.357, 8.626, 20.002], [1.355, 3.132, 20.008], [1.346, 5.909, 20.017], [-2.496, 5.863, 20.038]]}, "structure_relaxed_in_r2scan": {"lattice_angstrom": [[3.846, 5.44, 0.0], [-3.846, 5.44, 0.0], [-0.424, 0.209, 36.654]], "species": ["Hf", "Hf", "Rh", "Rh", "Si", "Rh", "Rh", "Rh", "Si", "Si", "Si", "Si", "Rh", "Rh", "Rh", "Si", "Si", "Si", "Rh", "Si", "Si", "Si", "Si", "Si", "Si", "Si", "Si", "Si", "Si", "Si", "Si", "Si", "Si", "Si", "Si", "Si", "Si", "Si", "Si", "Si", "Si", "Si", "Si", "Si", "Si", "Si", "Si", "Si", "Si", "Si", "Si", "Si", "Si", "Si", "Si", "Si", "Si", "Si", "Si", "Rh", "Si", "Rh", "Rh", "Rh", "Si", "Si", "Si", "Rh", "Rh", "Hf", "Hf", "Rh", "Rh", "Rh", "Rh", "Hf", "Hf", "Rh", "Rh", "Rh", "Rh", "Rh", "Rh", "Hf", "Hf", "Rh", "Rh", "Rh", "Rh", "Rh", "Rh"], "cartesian_positions_angstrom": [[-0.319, 9.754, -15.344], [-0.043, 4.317, -15.266], [-0.151, 1.622, -15.187], [-0.155, 7.022, -15.2], [1.707, 8.136, -14.251], [1.907, 5.732, -13.449], [-2.261, 5.296, -13.648], [1.925, 2.758, -13.516], [-0.31, 6.334, -12.998], [-0.023, 1.686, -12.899], [2.243, 4.074, -11.704], [-2.07, 3.945, -11.732], [0.017, 0.212, -11.069], [0.107, 7.58, -11.151], [0.074, 3.126, -11.04], [2.145, 7.162, -9.941], [-0.029, 5.354, -10.067], [-1.97, 7.102, -10.144], [2.054, 4.115, -9.254], [3.972, 5.91, -8.748], [-0.035, 4.306, -7.852], [-1.851, 2.74, -7.787], [1.449, 2.343, -7.803], [-0.035, 9.382, -7.563], [-1.926, 6.764, -5.745], [1.962, 6.839, -5.81], [-3.856, 5.401, -5.731], [0.04, 5.466, -5.799], [0.0, 9.519, -3.846], [0.0, 4.08, -3.846], [1.923, 2.72, -3.846], [-1.923, 2.72, -3.846], [-1.923, 6.8, -1.923], [1.923, 6.8, -1.923], [-3.846, 5.44, -1.923], [0.0, 5.44, -1.923], [0.0, 9.519, 0.0], [0.0, 4.08, 0.0], [-1.923, 8.159, 0.0], [-1.923, 2.72, 0.0], [-1.923, 6.8, 1.923], [1.923, 6.8, 1.923], [-3.846, 5.44, 1.923], [0.0, 5.44, 1.923], [0.0, 9.519, 3.846], [0.0, 4.08, 3.846], [-1.923, 8.159, 3.846], [-1.923, 2.72, 3.846], [-1.963, 6.792, 5.738], [1.972, 6.785, 5.744], [-3.84, 5.341, 5.86], [0.004, 5.512, 5.759], [1.737, 2.68, 7.705], [0.026, 9.228, 7.818], [-1.703, 2.621, 7.724], [0.107, 0.93, 8.212], [-0.137, 4.402, 7.81], [1.513, 4.215, 9.644], [-0.186, 7.729, 9.937], [3.688, 4.912, 9.937], [-1.055, 1.971, 10.055], [1.331, 1.846, 10.172], [-0.428, 5.386, 10.065], [1.35, 8.364, 11.531], [-2.45, 5.374, 11.831], [1.308, 5.778, 11.815], [1.298, 3.348, 12.009], [3.202, 4.52, 12.76], [-0.541, 4.5, 12.85], [-0.568, 1.756, 13.134], [-0.624, 7.224, 13.1], [1.33, 8.59, 14.34], [-2.513, 5.827, 14.363], [1.332, 5.859, 14.369], [1.345, 3.137, 14.421], [3.264, 4.498, 15.815], [-0.59, 4.497, 15.82], [-0.595, 1.78, 15.802], [-0.585, 7.213, 15.791], [-2.509, 5.859, 17.22], [1.336, 5.855, 17.228], [1.338, 8.564, 17.193], [1.34, 3.128, 17.241], [-0.602, 7.202, 18.577], [-0.573, 1.778, 18.574], [3.267, 4.487, 18.599], [-0.594, 4.496, 18.634], [1.332, 8.582, 19.986], [1.339, 3.083, 20.04], [1.339, 5.908, 20.009], [-2.533, 5.838, 20.078]]}}, {"contact_face": "(100)", "contact_strains_percent": [4.2, -1.8], "area_angstrom2": 62.8, "formula": "Hf12Rh46Si84", "electron_barrier_eV": 0.5, "hole_barrier_eV": 0.62, "interface_energy_J_per_m2": -0.89, "k_mesh": [6, 2, 1], "largest_force_eV_per_angstrom": 0.055, "relaxation_settled": true, "thickest_mixed_layer_angstrom": 3.3, "contact_atoms": 58, "contact_atoms_over_3.6_angstrom_from_the_semiconductors": 24, "structure_from_the_learned_potential": {"lattice_angstrom": [[0.0, 5.44, 0.0], [-11.539, 0.0, 0.0], [1.85, 1.62, 39.307]], "species": ["Hf", "Hf", "Hf", "Rh", "Rh", "Hf", "Rh", "Rh", "Si", "Si", "Si", "Si", "Rh", "Rh", "Rh", "Rh", "Rh", "Si", "Rh", "Rh", "Si", "Si", "Si", "Rh", "Si", "Rh", "Si", "Si", "Si", "Si", "Si", "Si", "Si", "Si", "Si", "Si", "Si", "Si", "Si", "Si", "Si", "Si", "Si", "Si", "Si", "Si", "Si", "Si", "Si", "Si", "Si", "Si", "Si", "Si", "Si", "Si", "Si", "Si", "Si", "Si", "Si", "Si", "Si", "Si", "Si", "Si", "Si", "Si", "Si", "Si", "Si", "Si", "Si", "Si", "Si", "Si", "Si", "Si", "Si", "Si", "Si", "Si", "Si", "Si", "Si", "Si", "Si", "Si", "Si", "Si", "Si", "Si", "Si", "Si", "Rh", "Si", "Si", "Si", "Si", "Si", "Si", "Si", "Rh", "Rh", "Rh", "Rh", "Rh", "Rh", "Rh", "Rh", "Rh", "Rh", "Rh", "Rh", "Hf", "Hf", "Hf", "Hf", "Rh", "Rh", "Rh", "Rh", "Rh", "Rh", "Rh", "Rh", "Hf", "Hf", "Hf", "Hf", "Rh", "Rh", "Rh", "Rh", "Rh", "Rh", "Rh", "Rh", "Rh", "Rh", "Rh", "Rh"], "cartesian_positions_angstrom": [[-1.04, 0.378, -16.515], [-3.875, 2.928, -16.442], [-9.365, 2.998, -16.43], [-6.619, 2.958, -16.421], [-9.678, 0.269, -16.336], [-6.699, 0.218, -16.332], [-3.767, 0.23, -16.168], [-0.704, 3.108, -16.017], [-10.963, 1.525, -14.631], [-2.437, 4.409, -14.575], [-10.782, 4.569, -14.552], [-7.242, 3.138, -14.264], [-2.687, 2.174, -14.13], [-5.05, 4.168, -14.07], [-5.562, 1.483, -14.079], [-8.68, 1.335, -13.966], [-1.042, 0.26, -13.2], [-7.035, 5.369, -13.134], [-8.965, 4.016, -13.037], [-0.132, 3.009, -12.979], [-3.732, 0.503, -12.978], [-5.106, 2.724, -11.986], [-9.76, 2.056, -11.99], [-3.157, 4.015, -11.852], [-1.8, 2.038, -11.648], [-5.472, 0.295, -11.344], [-0.849, 4.413, -11.251], [-7.434, 3.746, -11.14], [-6.296, 1.958, -9.899], [-3.657, 5.174, -9.837], [-9.638, 1.261, -9.752], [-7.647, 5.464, -9.595], [-1.939, 1.288, -9.452], [-0.024, 5.418, -9.375], [-9.559, 2.695, -7.79], [-3.852, 4.105, -7.745], [-5.772, 2.783, -7.753], [-7.665, 4.156, -7.645], [-1.956, 2.734, -7.641], [-11.51, 3.988, -7.58], [-1.927, 1.34, -5.754], [-9.602, 1.382, -5.8], [-5.77, 1.382, -5.819], [0.021, 0.001, -5.742], [-7.695, 0.03, -5.728], [-3.861, 0.0, -5.794], [0.0, 4.08, -3.846], [-7.693, 4.08, -3.846], [-3.846, 4.08, -3.846], [-9.616, 2.72, -3.846], [-5.77, 2.72, -3.846], [-1.923, 2.72, -3.846], [-9.616, 1.36, -1.923], [-5.77, 1.36, -1.923], [-1.923, 1.36, -1.923], [-7.693, 0.0, -1.923], [-3.846, 0.0, -1.923], [0.0, 0.0, -1.923], [-7.693, 4.08, 0.0], [-3.846, 4.08, 0.0], [0.0, 4.08, 0.0], [-5.77, 2.72, 0.0], [-1.923, 2.72, 0.0], [-9.616, 2.72, 0.0], [-5.77, 1.36, 1.923], [-1.923, 1.36, 1.923], [-9.616, 1.36, 1.923], [-3.846, 0.0, 1.923], [0.0, 0.0, 1.923], [-7.693, 0.0, 1.923], [-3.846, 4.08, 3.846], [0.0, 4.08, 3.846], [-7.693, 4.08, 3.846], [-1.923, 2.72, 3.846], [-9.616, 2.72, 3.846], [-5.77, 2.72, 3.846], [-1.927, 1.36, 5.779], [-9.626, 1.356, 5.765], [-5.766, 1.356, 5.765], [-0.016, -0.01, 5.784], [-7.697, 0.024, 5.745], [-3.839, -0.011, 5.786], [-9.609, 2.759, 7.653], [-5.789, 2.758, 7.653], [-0.013, 4.025, 7.693], [-3.847, 4.025, 7.696], [-7.698, 4.13, 7.666], [-1.93, 2.641, 7.763], [-9.634, 1.484, 9.598], [-5.773, 1.484, 9.6], [-1.93, 1.128, 9.632], [-11.403, 5.31, 9.639], [-7.704, 0.003, 9.627], [-4.001, 5.31, 9.643], [-7.703, 1.869, 11.189], [-7.707, 4.516, 11.77], [-1.937, 1.905, 11.818], [-10.613, 4.627, 11.819], [-4.797, 4.626, 11.824], [-10.408, 1.918, 11.827], [-5.001, 1.918, 11.83], [-1.941, 4.629, 11.864], [-0.46, 3.232, 13.112], [-3.414, 3.231, 13.117], [-6.306, 0.517, 13.167], [-9.108, 0.517, 13.167], [-0.472, 0.556, 13.177], [-3.402, 0.555, 13.184], [-9.1, 3.246, 13.181], [-6.315, 3.245, 13.183], [-10.561, 4.6, 15.195], [-4.849, 4.597, 15.196], [-7.708, 1.884, 15.22], [-1.932, 1.904, 15.217], [-1.931, 4.615, 15.259], [-10.582, 1.886, 15.287], [-4.843, 1.883, 15.291], [-7.708, 4.612, 15.314], [-0.486, 0.53, 17.15], [-9.152, 3.249, 17.178], [-6.271, 0.525, 17.183], [-3.383, 3.25, 17.148], [-3.38, 0.524, 17.146], [-0.484, 3.252, 17.156], [-9.154, 0.529, 17.176], [-6.27, 3.246, 17.181], [-1.954, 4.612, 19.072], [-10.59, 1.892, 19.114], [-7.724, 4.617, 19.111], [-4.806, 1.881, 19.073], [-1.925, 1.877, 19.096], [-10.606, 4.615, 19.119], [-7.716, 1.894, 19.128], [-4.809, 4.603, 19.106], [-0.501, 0.519, 21.071], [-9.154, 3.298, 21.072], [-6.249, 0.543, 21.043], [-3.38, 3.193, 21.03], [-3.361, 0.533, 21.042], [-0.539, 3.271, 21.021], [-9.175, 0.538, 21.072], [-6.242, 3.23, 21.041]]}, "structure_relaxed_in_r2scan": {"lattice_angstrom": [[0.0, 5.44, 0.0], [-11.539, 0.0, 0.0], [1.839, 1.686, 39.3]], "species": ["Hf", "Hf", "Hf", "Rh", "Rh", "Hf", "Rh", "Rh", "Si", "Si", "Si", "Si", "Rh", "Rh", "Rh", "Rh", "Rh", "Si", "Rh", "Rh", "Si", "Si", "Si", "Rh", "Si", "Rh", "Si", "Si", "Si", "Si", "Si", "Si", "Si", "Si", "Si", "Si", "Si", "Si", "Si", "Si", "Si", "Si", "Si", "Si", "Si", "Si", "Si", "Si", "Si", "Si", "Si", "Si", "Si", "Si", "Si", "Si", "Si", "Si", "Si", "Si", "Si", "Si", "Si", "Si", "Si", "Si", "Si", "Si", "Si", "Si", "Si", "Si", "Si", "Si", "Si", "Si", "Si", "Si", "Si", "Si", "Si", "Si", "Si", "Si", "Si", "Si", "Si", "Si", "Si", "Si", "Si", "Si", "Si", "Si", "Rh", "Si", "Si", "Si", "Si", "Si", "Si", "Si", "Rh", "Rh", "Rh", "Rh", "Rh", "Rh", "Rh", "Rh", "Rh", "Rh", "Rh", "Rh", "Hf", "Hf", "Hf", "Hf", "Rh", "Rh", "Rh", "Rh", "Rh", "Rh", "Rh", "Rh", "Hf", "Hf", "Hf", "Hf", "Rh", "Rh", "Rh", "Rh", "Rh", "Rh", "Rh", "Rh", "Rh", "Rh", "Rh", "Rh"], "cartesian_positions_angstrom": [[-0.993, 0.336, -16.531], [-3.867, 2.866, -16.436], [-9.358, 2.934, -16.42], [-6.596, 2.892, -16.401], [-9.649, 0.205, -16.307], [-6.721, 0.147, -16.347], [-3.752, 0.177, -16.085], [-0.721, 3.036, -15.99], [-10.941, 1.473, -14.612], [-2.323, 4.358, -14.632], [-10.839, 4.514, -14.578], [-7.284, 3.043, -14.285], [-2.779, 2.19, -14.047], [-5.091, 4.037, -14.025], [-5.615, 1.361, -14.121], [-8.709, 1.255, -13.878], [-1.053, 0.261, -13.192], [-7.04, 5.26, -13.074], [-8.999, 3.957, -13.067], [-0.181, 2.978, -12.97], [-3.753, 0.356, -13.114], [-4.8, 2.5, -12.066], [-9.826, 2.033, -11.962], [-3.105, 4.05, -11.781], [-1.841, 2.006, -11.632], [-5.482, 0.299, -11.308], [-0.789, 4.416, -11.256], [-7.644, 3.763, -11.072], [-6.273, 2.111, -10.026], [-3.68, 5.158, -9.792], [-9.608, 1.32, -9.707], [-7.592, 5.532, -9.608], [-1.959, 1.267, -9.432], [0.007, 5.446, -9.374], [-9.548, 2.741, -7.769], [-3.874, 4.104, -7.714], [-5.793, 2.78, -7.778], [-7.653, 4.193, -7.657], [-1.957, 2.744, -7.641], [-11.515, 4.006, -7.583], [-1.931, 1.346, -5.756], [-9.598, 1.393, -5.801], [-5.775, 1.388, -5.826], [0.022, 0.015, -5.744], [-7.692, 0.039, -5.723], [-3.865, 0.008, -5.781], [0.0, 4.08, -3.846], [-7.693, 4.08, -3.846], [-3.846, 4.08, -3.846], [-9.616, 2.72, -3.846], [-5.77, 2.72, -3.846], [-1.923, 2.72, -3.846], [-9.616, 1.36, -1.923], [-5.77, 1.36, -1.923], [-1.923, 1.36, -1.923], [-7.693, 0.0, -1.923], [-3.846, 0.0, -1.923], [0.0, 0.0, -1.923], [-7.693, 4.08, 0.0], [-3.846, 4.08, 0.0], [0.0, 4.08, 0.0], [-5.77, 2.72, 0.0], [-1.923, 2.72, 0.0], [-9.616, 2.72, 0.0], [-5.77, 1.36, 1.923], [-1.923, 1.36, 1.923], [-9.616, 1.36, 1.923], [-3.846, 0.0, 1.923], [0.0, 0.0, 1.923], [-7.693, 0.0, 1.923], [-3.846, 4.08, 3.846], [0.0, 4.08, 3.846], [-7.693, 4.08, 3.846], [-1.923, 2.72, 3.846], [-9.616, 2.72, 3.846], [-5.77, 2.72, 3.846], [-1.927, 1.365, 5.782], [-9.625, 1.352, 5.762], [-5.766, 1.353, 5.763], [-0.02, -0.012, 5.785], [-7.696, 0.025, 5.74], [-3.833, -0.011, 5.785], [-9.612, 2.762, 7.643], [-5.783, 2.761, 7.645], [-0.016, 4.027, 7.692], [-3.842, 4.028, 7.693], [-7.697, 4.127, 7.654], [-1.93, 2.63, 7.776], [-9.648, 1.484, 9.581], [-5.753, 1.484, 9.585], [-1.932, 1.093, 9.649], [-11.373, 5.306, 9.636], [-7.7, -0.002, 9.599], [-4.028, 5.302, 9.643], [-7.706, 1.789, 11.145], [-7.705, 4.576, 11.78], [-1.935, 1.904, 11.832], [-10.628, 4.632, 11.839], [-4.78, 4.631, 11.847], [-10.404, 1.922, 11.821], [-5.0, 1.922, 11.825], [-1.936, 4.621, 11.936], [-0.452, 3.225, 13.128], [-3.414, 3.224, 13.136], [-6.299, 0.532, 13.191], [-9.111, 0.532, 13.19], [-0.465, 0.556, 13.194], [-3.403, 0.556, 13.201], [-9.091, 3.258, 13.156], [-6.322, 3.256, 13.152], [-10.558, 4.613, 15.172], [-4.856, 4.608, 15.173], [-7.709, 1.897, 15.211], [-1.933, 1.903, 15.21], [-1.925, 4.61, 15.277], [-10.575, 1.898, 15.308], [-4.847, 1.895, 15.311], [-7.707, 4.611, 15.328], [-0.482, 0.532, 17.151], [-9.153, 3.256, 17.179], [-6.271, 0.531, 17.178], [-3.38, 3.253, 17.149], [-3.379, 0.529, 17.139], [-0.479, 3.253, 17.162], [-9.155, 0.536, 17.176], [-6.272, 3.255, 17.183], [-1.953, 4.618, 19.074], [-10.58, 1.888, 19.114], [-7.719, 4.62, 19.108], [-4.802, 1.881, 19.072], [-1.925, 1.883, 19.101], [-10.61, 4.615, 19.126], [-7.708, 1.896, 19.12], [-4.806, 4.607, 19.101], [-0.492, 0.522, 21.092], [-9.142, 3.299, 21.076], [-6.262, 0.541, 21.045], [-3.368, 3.194, 21.04], [-3.36, 0.543, 21.055], [-0.534, 3.282, 21.037], [-9.169, 0.536, 21.08], [-6.241, 3.228, 21.053]]}}], "notes_on_the_results": {"notes": ["in all of its cells the two crystals have mixed, so the interface isn't abrupt: the barrier there is that of the mixed layer found, and not of the contact's own crystal and face, and the interface energy includes the heat of that reaction, as far as this thin cell and short search let it go", "the search could add or remove atoms at the chemical potentials given, as if from a reservoir, and the interface energy includes what that gained; had the two crystals been their only source, with pure elements left over, the same cells would give −0.27 J/m², or less if those elements reacted in turn"]}, "run_times": ["structure search with the learned potential PET-MAD, 4 runs (91 to 142 atoms): 562 to 789 s each on 16 vCPUs (AMD EPYC, Intel Xeon).", "r²SCAN relaxation in our DFT code, 3 runs (91 to 142 atoms): 72 to 261 s each on 16 vCPUs (AMD EPYC).", "r²SCAN single point in our DFT code (133 atoms): 913 s on 16 vCPUs (Intel Xeon).", "r²SCAN single point in our DFT code, 2 runs (91 to 142 atoms): 81 to 161 s each on 16 vCPUs (AMD EPYC)."]}